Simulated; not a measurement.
{"formula": "C19H18ClNO", "space_group": "P-1", "property": "effective masses", "method": {"name": "r²SCAN+rVV10 without spin–orbit coupling or phonons, as the bare bands' conductivity masses, averaged over each edge's carriers at 300 K", "program": "The DFT code and BoltzTraP2 26.3.1"}, "notes": ["A carrier's mass is the harmonic mean over directions.", "The distance to the next band is the least at one k-point, among the states within 0.1 eV of the edge.", "A density-of-states mass gives the effective density of states at 300 K, and can lie under the conductivity mass where a band isn't parabolic.", "Values are capped at 50 mₑ. A heavier mass is only rough, and the interpolation's noise can make it far too light.", "Coordinates of k are in the reciprocal axes of the conventional cell.", "The remaining notes are on the crystal's structure and ground state.", "In a crystal of molecules, the gap in r²SCAN+rVV10 was typically 35 to 45% narrower than by G₀W₀ in our tests."], "values": {"electron_mass_mₑ": 16, "electron_masses_by_direction_mₑ": {"at 6° from a": 6.7, "at 12° from the normal to the ac plane": 27, "at 3° from the normal to the ab plane": "over 50"}, "electron_density_of_states_mass_mₑ": 9.5, "effective_density_of_conduction_states_at_300_K_per_cm3": 7.4e+20, "conduction_bottom_at": "zone-boundary point k = (0.5, 0, 0)", "distance_to_the_next_conduction_band_eV": 0.02, "hole_mass_mₑ": 8.7, "hole_masses_by_direction_mₑ": {"at 9° from [110]": 4.1, "at 17° from a": 12, "at 3° from the normal to the ab plane": "over 50"}, "hole_density_of_states_mass_mₑ": 6.4, "effective_density_of_valence_states_at_300_K_per_cm3": 4.1e+20, "valence_top_at": "zone-boundary point k = (0.5, 0, 0)", "distance_to_the_next_valence_band_eV": 0.05}, "structure": {"cell": {"a": 6.228, "b": 8.4, "c": 15.068, "alpha": 102.25, "beta": 92.35, "gamma": 106.51}, "sites": [["C", "2i", 0.0159, 0.2901, 0.3453], ["C", "2i", 0.0151, 0.6969, 0.563], ["C", "2i", 0.0403, 0.8028, 0.1138], ["C", "2i", 0.1122, 0.1068, 0.1605], ["C", "2i", 0.0997, 0.9144, 0.8835], ["C", "2i", 0.158, 0.307, 0.4995], ["C", "2i", 0.1818, 0.9615, 0.1573], ["C", "2i", 0.205, 0.6865, 0.3047], ["C", "2i", 0.2141, 0.4309, 0.1853], ["C", "2i", 0.2243, 0.2858, 0.3158], ["C", "2i", 0.2352, 0.0757, 0.9261], ["C", "2i", 0.2654, 0.2797, 0.216], ["C", "2i", 0.3072, 0.8451, 0.3632], ["C", "2i", 0.33, 0.6022, 0.2478], ["C", "2i", 0.3363, 0.1597, 0.6914], ["C", "2i", 0.3639, 0.3002, 0.47], ["C", "2i", 0.3973, 0.2909, 0.3787], ["C", "2i", 0.4394, 0.3186, 0.7499], ["C", "2i", 0.4625, 0.0783, 0.6344], ["H", "2i", 0.0332, 0.4127, 0.1806], ["H", "2i", 0.025, 0.6264, 0.3021], ["H", "2i", 0.0811, 0.6847, 0.1085], ["H", "2i", 0.1217, 0.7146, 0.7029], ["H", "2i", 0.1343, 0.3183, 0.5711], ["H", "2i", 0.1734, 0.6865, 0.5392], ["H", "2i", 0.1627, 0.8079, 0.8865], ["H", "2i", 0.1568, 0.0987, 0.69], ["H", "2i", 0.2083, 0.9098, 0.4069], ["H", "2i", 0.2636, 0.4285, 0.1161], ["H", "2i", 0.269, 0.3338, 0.954], ["H", "2i", 0.3448, 0.9724, 0.1903], ["H", "2i", 0.3417, 0.3828, 0.7943], ["H", "2i", 0.4025, 0.1041, 0.9604], ["H", "2i", 0.3817, 0.9558, 0.5883], ["H", "2i", 0.4415, 0.7101, 0.6447], ["H", "2i", 0.4996, 0.306, 0.5192], ["H", "2i", 0.4647, 0.6842, 0.8498], ["O", "2i", 0.4927, 0.2858, 0.2081], ["N", "2i", 0.1635, 0.2117, 0.9259], ["Cl", "2i", 0.3165, 0.6111, 0.9618]], "relaxed_in": "r²SCAN+rVV10", "starting_structure": "a measured one from the Crystallography Open Database"}, "ground_state": {"method": "r²SCAN+rVV10", "program": "dft", "energy_above_hull_meV_per_atom": 174, "magnetic_order": "none"}, "notes_on_the_results": {"notes": ["Electrons, whose edge lies at the zone-boundary point k = (0.5, 0, 0): 6.69 mₑ at 6° from a, 26.6 at 12° from the normal to the ac plane and 180 at 3° from the normal to the ab plane, with a harmonic mean of 15.6. Their density-of-states mass, with all bands and valleys, is 9.54 mₑ. At the edge's own wavevector, the next band lies 0.10 eV higher. Among the states within 0.1 eV of the edge, that vertical distance falls to about 0.02 eV.", "Holes, whose edge lies at the zone-boundary point k = (0.5, 0, 0): 4.09 mₑ at 9° from [110], 11.8 at 17° from a and 70 at 3° from the normal to the ab plane, with a harmonic mean of 8.74. Their density-of-states mass, with all bands and valleys, is 6.40 mₑ. At the edge's own wavevector, the next band lies 0.14 eV lower. Among the states within 0.1 eV of the edge, that vertical distance falls to about 0.05 eV."], "on_the_method": {"known_error": "We have no test on crystals of molecules or on bands as narrow as its electrons' and holes', whose masses depend strongly on the functional, and whose real carriers often hop as small polarons."}}, "run_times": {"this_property": ["r²SCAN+rVV10 single point with band energies, 5 runs (80 atoms, 18 k-points): from 20 s (bands at 38 k-points) to 66 s (bands at 320 k-points) on 16 vCPUs, summing to 3.8 min.", "BoltzTraP2, band interpolation and Boltzmann transport (80 atoms, 8 bands, 256 irreducible k-points): 7 s on 4 vCPUs (Intel Xeon).", "Together these used 62 vCPU-minutes."]}}